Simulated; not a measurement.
{"formula": "CaAgF5", "space_group": "P-1", "property": "infrared spectrum", "method": {"name": "r²SCAN, from the harmonic vibrations at Γ and the Born charges, with those charges from Berry phases, and with the electronic permittivity in HSE06", "program": "dft", "known_error": "In our tests of r²SCAN on 200 measured infrared and Raman lines of 41 crystals, half of the frequencies were within 1.6% and nine in ten within 7%, soft ones worst, but no intensity was compared with a measurement; none of those tests was on a magnet."}, "notes": ["In our tests HSE06's electronic permittivity was 5% below the measured one in MnO, and 7 to 25% below PBEsol+U's in four oxides.", "By symmetry, the optical modes are 18Ag, seen in Raman spectra alone; and 21Au, seen in infrared spectra alone.", "Only a few kinds of bond are examined in naming a mode's motion, so it may also stretch others.", "The lines are at their harmonic, transverse frequencies, and a negative one is imaginary. Stability away from Γ wasn't calculated. Intensities are areas, averaged over directions and for a mole of the formula as it's written. A relative one has the largest as 100, and is null where symmetry forbids the line. Only the main shares of the kinetic energy are given.", "The remaining notes are on the crystal's structure and ground state.", "r²SCAN can choose the wrong magnetic order, or give one to a crystal that really has none."], "caution": "Some of these results are doubtful; see the notes after them.", "values": {"infrared_active_lines": 21, "strongest_line_cm-1": 515, "its_intensity_km_per_mol": 327, "total_intensity_km_per_mol": 2009, "highest_polar_longitudinal_frequency_cm-1": 649, "lines": [{"frequency_cm-1": -19, "symmetry": "Ag", "relative_intensity": null, "raman_active": true, "kinetic_energy": "F 100%"}, {"frequency_cm-1": 26, "symmetry": "Ag", "relative_intensity": null, "raman_active": true, "kinetic_energy": "F 100%"}, {"frequency_cm-1": 51, "symmetry": "Ag", "relative_intensity": null, "raman_active": true, "kinetic_energy": "F 100%"}, {"frequency_cm-1": 66, "symmetry": "Au", "relative_intensity": 2, "raman_active": false, "kinetic_energy": "F 50%, Ag 45%"}, {"frequency_cm-1": 89, "symmetry": "Ag", "relative_intensity": null, "raman_active": true, "kinetic_energy": "F 99%"}, {"frequency_cm-1": 104, "symmetry": "Au", "relative_intensity": 1, "raman_active": false, "kinetic_energy": "F 54%, Ag 36%"}, {"frequency_cm-1": 111, "symmetry": "Au", "relative_intensity": 15, "raman_active": false, "kinetic_energy": "F 63%, Ca 29%"}, {"frequency_cm-1": 126, "symmetry": "Au", "relative_intensity": 2, "raman_active": false, "kinetic_energy": "F 46%, Ag 40%"}, {"frequency_cm-1": 131, "symmetry": "Ag", "relative_intensity": null, "raman_active": true, "kinetic_energy": "F 73%, Ca 27%"}, {"frequency_cm-1": 136, "symmetry": "Au", "relative_intensity": 10, "raman_active": false, "kinetic_energy": "F 82%"}, {"frequency_cm-1": 156, "symmetry": "Ag", "relative_intensity": null, "raman_active": true, "kinetic_energy": "F 94%"}, {"frequency_cm-1": 156, "symmetry": "Au", "relative_intensity": 6, "raman_active": false, "kinetic_energy": "F 89%"}, {"frequency_cm-1": 162, "symmetry": "Ag", "relative_intensity": null, "raman_active": true, "kinetic_energy": "F 55%, Ca 45%"}, {"frequency_cm-1": 171, "symmetry": "Au", "relative_intensity": 0, "raman_active": false, "kinetic_energy": "F 60%, Ag 34%"}, {"frequency_cm-1": 178, "symmetry": "Ag", "relative_intensity": null, "raman_active": true, "kinetic_energy": "F 86%"}, {"frequency_cm-1": 188, "symmetry": "Au", "relative_intensity": 7, "raman_active": false, "kinetic_energy": "F 68%, Ag 29%"}, {"frequency_cm-1": 197, "symmetry": "Au", "relative_intensity": 16, "raman_active": false, "kinetic_energy": "F 61%, Ca 23%, Ag 16%"}, {"frequency_cm-1": 205, "symmetry": "Ag", "relative_intensity": null, "raman_active": true, "kinetic_energy": "F 88%"}, {"frequency_cm-1": 206, "symmetry": "Au", "relative_intensity": 15, "raman_active": false, "kinetic_energy": "F 70%, Ag 15%"}, {"frequency_cm-1": 218, "symmetry": "Au", "relative_intensity": 11, "raman_active": false, "kinetic_energy": "F 74%, Ag 24%"}, {"frequency_cm-1": 221, "symmetry": "Ag", "relative_intensity": null, "raman_active": true, "kinetic_energy": "F 71%, Ca 29%"}, {"frequency_cm-1": 222, "symmetry": "Ag", "relative_intensity": null, "raman_active": true, "kinetic_energy": "Ca 52%, F 48%"}, {"frequency_cm-1": 237, "symmetry": "Au", "relative_intensity": 2, "raman_active": false, "kinetic_energy": "F 81%, Ag 18%"}, {"frequency_cm-1": 241, "symmetry": "Ag", "relative_intensity": null, "raman_active": true, "kinetic_energy": "Ca 77%, F 23%"}, {"frequency_cm-1": 249, "symmetry": "Au", "relative_intensity": 43, "raman_active": false, "kinetic_energy": "F 67%, Ag 26%"}, {"frequency_cm-1": 272, "symmetry": "Au", "relative_intensity": 31, "raman_active": false, "kinetic_energy": "Ca 67%, Ag 29%"}, {"frequency_cm-1": 281, "symmetry": "Au", "relative_intensity": 15, "raman_active": false, "kinetic_energy": "F 41%, Ca 35%, Ag 24%"}, {"frequency_cm-1": 316, "symmetry": "Ag", "relative_intensity": null, "raman_active": true, "kinetic_energy": "F 74%, Ca 26%"}, {"frequency_cm-1": 319, "symmetry": "Au", "relative_intensity": 61, "raman_active": false, "kinetic_energy": "F 79%"}, {"frequency_cm-1": 396, "symmetry": "Ag", "relative_intensity": null, "raman_active": true, "kinetic_energy": "F 98%", "motion": "stretches Ag–F"}, {"frequency_cm-1": 422, "symmetry": "Au", "relative_intensity": 69, "raman_active": false, "kinetic_energy": "F 81%, Ag 17%", "motion": "stretches Ag–F"}, {"frequency_cm-1": 428, "symmetry": "Ag", "relative_intensity": null, "raman_active": true, "kinetic_energy": "F 99%", "motion": "stretches Ag–F"}, {"frequency_cm-1": 449, "symmetry": "Ag", "relative_intensity": null, "raman_active": true, "kinetic_energy": "F 97%", "motion": "stretches Ag–F"}, {"frequency_cm-1": 471, "symmetry": "Au", "relative_intensity": 63, "raman_active": false, "kinetic_energy": "F 79%, Ag 21%", "motion": "stretches Ag–F"}, {"frequency_cm-1": 502, "symmetry": "Au", "relative_intensity": 91, "raman_active": false, "kinetic_energy": "F 78%, Ag 21%", "motion": "stretches Ag–F"}, {"frequency_cm-1": 515, "symmetry": "Au", "relative_intensity": 100, "raman_active": false, "kinetic_energy": "F 78%, Ag 21%", "motion": "stretches Ag–F"}, {"frequency_cm-1": 519, "symmetry": "Ag", "relative_intensity": null, "raman_active": true, "kinetic_energy": "F 94%", "motion": "stretches Ag–F"}, {"frequency_cm-1": 540, "symmetry": "Ag", "relative_intensity": null, "raman_active": true, "kinetic_energy": "F 100%", "motion": "stretches Ag–F"}, {"frequency_cm-1": 598, "symmetry": "Au", "relative_intensity": 50, "raman_active": false, "kinetic_energy": "F 77%, Ag 23%", "motion": "stretches Ag–F"}]}, "structure": {"cell": {"a": 5.639, "b": 5.812, "c": 7.967, "alpha": 107.95, "beta": 95.84, "gamma": 110.07}, "sites": [["Ag", "1a", 0, 0, 0], ["Ag", "1g", 0, 0.5, 0.5], ["Ca", "2i", 0.4634, 0.228, 0.7636], ["F", "2i", 0.1171, 0.8868, 0.7627], ["F", "2i", 0.2172, 0.3749, 0.6156], ["F", "2i", 0.2545, 0.8933, 0.1275], ["F", "2i", 0.3062, 0.3511, 0.038], ["F", "2i", 0.3083, 0.761, 0.4704]], "relaxed_in": "r²SCAN", "starting_structure": "a calculated one from the Materials Project"}, "ground_state": {"method": "r²SCAN", "program": "dft", "energy_above_hull_meV_per_atom": 77, "magnetic_order": "antiferromagnetic", "kind_of_order_is_decided_in_this_method": false}, "notes_on_the_results": {"notes": ["The second strongest line, at 502 cm⁻¹, is 91% as strong as the strongest, so a small error could make them change places.", "The Born charges, as means over directions and each element's atoms, are 2.54 for Ag, 2.78 for Ca and −1.06 for F. A line's dipole needn't follow from the mean Born charges, since their principal values run from 2.08 to 3.09 for Ag and from −2.38 to −0.36 for F.", "The lowest vibration at Γ, at 19i cm⁻¹, is too near zero to tell whether the crystal would distort.", "The remaining notes are on the crystal's structure and ground state.", "Started from a learned potential's guess instead, DFT relaxes the crystal into another form, with space group P-1 and 13.68 Å³ per atom, which is 22 meV per atom lower, and which the energy above the hull doesn't count.", "Another structure of this formula, one from the Materials Project in space group P-1 too but 13% smaller in volume, lies 13 meV per atom below the crystal.", "Without a U, the gap in r²SCAN of a compound with moments on an open d shell can be several times too narrow."]}, "run_times": {"this_property": ["r²SCAN finite-difference Γ-point phonons with their ground state (28 atoms, 96 k-points, spin-polarised): 37 min on 16 vCPUs (AMD EPYC).", "r²SCAN single point with Berry-phase polarisation, 43 runs (28 atoms, 140 k-points, spin-polarised): 56 s to 4.0 min each on 16 vCPUs, summing to 1.7 h.", "HSE06 single point (28 atoms, 24 k-points, spin-polarised): 2.0 min on 16 vCPUs (Intel Xeon).", "HSE06 DFPT permittivity and Born charges with their ground state (28 atoms, 24 k-points, spin-polarised): 98 min on 32 vCPUs (Intel Xeon).", "Together these used 90 vCPU-hours."]}}